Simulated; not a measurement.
{"property": "migration barrier of a dopant or an impurity", "host": "SnO", "host_structure": "tetragonal", "guest": "Cr", "defect": "interstitial Cr", "charge": 0, "unpaired_electrons": 2, "choice_of_charge": "A rough first look in r²SCAN tried the charges +3, +2, +1 and 0, and set aside +3 and +2, for which it had no lowest form that held its carriers. This one was taken as the lowest of the rest over part of the gap. It needn't be the stable one at a given Fermi level.", "definition": "The highest point of the lowest path that was found on which the guest can travel without end in at least one direction, counted from the defect's lowest form (a form is a relaxed local minimum), at a fixed charge and spin. As for diffusion in equilibrium, the path needn't pass through that form, though a guest that starts there has to get out of it first. The guest may take a host atom's site while that atom stays beside it (within 3.3 Å for the lowest form, unless the path has a lower one, and about 4.7 Å on the way, or 0.3 Å more in the larger cell). It leaves out the energy to form the defect, and any trapping at others.", "method": "Plane-wave PAW DFT in our DFT code, on the host's r²SCAN lattice, with the supercell fixed and all atoms free. Forms were relaxed from many starts and joined by climbing-image elastic bands, in r²SCAN at 420 eV, in 64 sites with one mean-value k-point. The search then went on from its low forms and hops in 216 sites with one mean-value k-point. In all it took 196 relaxations and 173 bands in r²SCAN. r²SCAN's barrier is from single points on the deciding structures, at 520 eV with 2×2×2 k-points. HSE06's adds to each of those the change from r²SCAN to HSE06 in the 64-site cell, where both relaxed the forms and the bands. HSE06 had no search of its own. The number of unpaired electrons was held, and a path on which it changes could be lower. There is no zero-point, thermal, spin–orbit or added dispersion term.", "known_errors": "Against measured barriers of interstitials, r²SCAN missed 13 in covalent semiconductors, mostly silicon, by 0.11 eV on average (at worst 0.75 too low); 5 of H, Li and He in TiO₂, SnO₂ and In₂O₃ by 0.42 eV on average (at worst 1.15 too low); and 10 loosely measured ones, most in nitrides, by 0.43 eV on average (at worst 1.15 too low). HSE06 did about as well. None was of a halogen or in HfO₂, ZrO₂ or Al₂O₃, and a measured barrier can include trapping or be along a harder direction. The search can miss a lower form or path. A second one, with other random starts and twice the effort, moved 3 of 97 barriers by over 0.1 eV. VASP, on the same structures, came within 0.02 eV of 18 r²SCAN barriers of closed-shell defects in hosts with a gap, on average, and 0.11 at worst.", "doubts": ["Some of these results are doubtful; see the notes after them."], "migration_barrier_eV": {"r2SCAN": 2.12, "HSE06": 2.13}, "r2SCAN_barrier_is_for_travel": "within the (0 0 1) plane", "directions": {"about": "These are r²SCAN's as relaxed, and those by extent count from form A. Directions and planes are in the conventional cell, and stand for their equivalents, which together may span more dimensions than one path does. All but the lowest had a lighter search, and so are upper bounds.", "r2SCAN_barriers_by_extent_of_travel_eV": {"within the (0 0 1) plane": 2.1, "in all three dimensions": 2.44}}, "path": {"about": "Structures and energies here are r²SCAN's as relaxed, before the final single points, and energies count from form A. A letter stands for all of a form's copies by symmetry, and a hop may be taken either way. Up to five of the lowest forms are listed, with those on the path. Other atoms than those named may lie well off their sites.", "forms": {"A": {"r2SCAN_energy_eV": 0.0, "is": "Cr between the sites, with a displaced Sn atom 2.5 Å from it. Nearest to the guest are 4 O at 1.96 to 1.97 Å."}, "B": {"r2SCAN_energy_eV": 1.51, "is": "Cr between the sites. Nearest to the guest are 3 O at 1.93 to 2.14 Å."}, "C": {"r2SCAN_energy_eV": 1.69, "is": "Cr between the sites. Nearest to the guest are 2 O at 1.93 to 1.96 Å."}, "D": {"r2SCAN_energy_eV": 1.88, "is": "Cr between the sites. Nearest to the guest are 2 O at 2.01 Å."}, "E": {"r2SCAN_energy_eV": 1.95, "is": "Cr between the sites. Nearest to the guest are 1 O at 1.98 Å."}}, "hops": [{"hop": 1, "between": ["A", "B"], "largest_moves": "Cr by 1.1 Å and O by 1.0 Å", "r2SCAN_energies_along_it_eV": [0.0, 0.2, 1.3, 1.75, 1.64, 1.51]}, {"hop": 2, "between": ["C", "B"], "largest_moves": "Sn by 0.8 Å and Cr by 0.5 Å", "r2SCAN_energies_along_it_eV": [1.68, 1.72, 1.6, 1.52, 1.51]}, {"hop": 3, "between": ["C", "E"], "largest_moves": "Cr by 1.5 Å", "r2SCAN_energies_along_it_eV": [1.68, 1.76, 2.05, 2.1, 2.06, 1.93], "is_the_highest": true, "its_moments_or_occupations_change_on_the_way": true}], "a_sequence_of_hops_that_repeats": [1, 2, 3, 3, 2, 1], "at_the_highest_saddle": "Nearest to the guest are 1 O at 1.93 Å.", "in_HSE06": "Its value is from another path than this one, which comes close in r²SCAN."}, "other_spins_with_energies_over_this_lowest_form": [{"unpaired_electrons": 4, "lowest_form_eV": {"r2SCAN_in_the_smaller_cell": 0.12}, "top_of_its_path_eV": {"r2SCAN_in_the_smaller_cell": 1.52}}], "r2SCAN_as_relaxed_by_sites_in_the_supercell_eV": {"64": 2.16, "216": 2.1, "64, for the larger cell's form and saddle": 2.19}, "structures": {"about": "The cells are the host's r²SCAN ones. The atoms are those within 4.5 Å of the guest, in Å from it, as r²SCAN relaxed them. The saddle needn't lie beside the lowest form.", "space_group": "P4/nmm (129)", "conventional_cell_ang": [[3.808, 0.0, 0.0], [0.0, 3.808, 0.0], [0.0, 0.0, 4.94]], "supercell_ang": [[-11.423, 11.423, 0.0], [-11.423, -11.423, 0.0], [11.423, 0.0, 14.819]], "lowest_form": ["Cr 0.00 0.00 0.00", "O -1.94 0.00 -0.28", "O 0.00 -1.94 -0.28", "O 0.00 1.95 -0.27", "O 1.95 0.00 -0.27", "Sn 0.00 0.00 2.55", "Sn -2.00 -2.01 -1.28", "Sn 2.01 2.01 -1.27", "Sn -2.01 2.01 -1.27", "Sn 2.01 -2.01 -1.27", "Sn 0.00 0.00 -3.73", "Sn -3.70 0.01 1.11", "Sn 0.01 -3.70 1.11", "Sn 3.71 0.00 1.11", "Sn 0.00 3.71 1.11", "O -1.92 -3.80 0.01", "O -3.80 -1.92 0.01", "O -3.80 1.93 0.02", "O 1.93 -3.80 0.01", "O 1.92 3.81 0.01", "O 3.81 -1.92 0.02", "O 3.81 1.92 0.01", "O -1.92 3.81 0.01"], "highest_saddle": ["Cr 0.00 0.00 0.00", "O 0.23 -0.43 -1.87", "Sn -2.48 -0.74 -0.34", "Sn 2.39 -0.51 -0.90", "Sn 0.07 1.32 2.28", "Sn 0.08 -2.27 2.05", "O -1.82 1.56 -2.16", "O 2.29 1.33 -1.98", "Sn 0.08 1.37 -3.12", "O -1.94 -2.33 -1.72", "O 0.06 -0.52 3.46", "Sn -1.74 3.15 -0.76", "O 0.26 3.15 -1.89", "O 2.10 -2.36 -1.96", "Sn 0.04 -2.30 -2.94", "Sn 2.11 3.19 -0.76", "O -1.88 1.35 3.22", "O 2.03 1.33 3.21", "O -3.86 -0.41 -1.89", "O -1.86 -2.37 3.13", "O 2.02 -2.32 3.10", "Sn -3.76 1.40 2.00"]}, "notes_on_the_results": {"doubts": ["At the lowest form or the saddle a carrier is only weakly bound, and spreads over much of the supercell.", "If the spin changes on the way, to 4 unpaired electrons, the barrier in r²SCAN in the smaller cell could be as low as 1.52 eV. The crossing between the spins wasn't calculated."]}, "warnings_in_any_run_including_those_set_aside": {"cutoff_below_recommended": "The cutoff of 420 eV is below the recommended 500 eV.", "changed_orbitals": "An atom's p, d or f electrons moved to other orbitals or atoms between two SCF runs.", "changed_spin": "The magnetic moment of an atom or the cell changed by 1.2 Bohr magnetons between two SCF runs.", "neb_electronic_states": "The barrier may be based on energies from two different electronic states.", "neb_end_point": "The first end point is at least 0.425 eV higher than another geometry on the same side of the energy maximum, so the barrier from this end point is underestimated.", "barrier_in_doubt": "The path is highest at an end point, so it has no barrier, to the accuracy of force_tolerance.", "gap_may_close": "The band gap may be spurious or overestimated because this calculation uses exact exchange with too few k-points."}, "run_times": ["a first look at one charge, with several r²SCAN relaxations side by side, in our DFT code (65 atoms): 357 s on 16 vCPUs (AMD EPYC).", "a stretch of the search, which is many r²SCAN relaxations and elastic bands, in our DFT code, 8 runs (65 atoms): 454 to 6,511 s each on 16 vCPUs (AMD EPYC, Intel Xeon).", "r²SCAN single point, in our DFT code, 8 runs (65 atoms): 11 to 21 s each on 16 vCPUs (AMD EPYC, Intel Xeon).", "a stretch of the search, which is many r²SCAN relaxations and elastic bands, in our DFT code, 11 runs (217 atoms): 2,623 to 7,693 s each on 32 vCPUs (AMD EPYC, Intel Xeon).", "r²SCAN single point, at the higher cutoff and on the finer mesh, in our DFT code, 6 runs (217 atoms): 559 to 896 s each on 16 vCPUs (AMD EPYC).", "r²SCAN single point, at the higher cutoff and on the finer mesh, in our DFT code, 3 runs (217 atoms): 450 to 1,017 s each on 32 vCPUs (AMD EPYC).", "relaxations in r²SCAN and then in HSE06, in our DFT code, 2 runs (65 atoms): 204 to 205 s each on 16 vCPUs (AMD EPYC).", "elastic bands in r²SCAN and then in HSE06, with their ends' relaxations, in our DFT code, 4 runs (65 atoms): 1,407 to 2,133 s each on 16 vCPUs (AMD EPYC).", "HSE06 single point, in our DFT code, 2 runs (65 atoms): 124 to 135 s each on 16 vCPUs (AMD EPYC)."]}